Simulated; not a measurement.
{"formula": "Y2FeIn3", "space_group": "P6_3/mmc", "property": "magnetic ground state among collinear orders", "method": {"name": "r²SCAN", "program": "dft", "known_error": "On metals of V to Ni other than oxides and halides in our tests, it told rightly whether a magnet has a net moment or is an antiferromagnet in 82 of 96, made strong magnets' net moments 14% too large on average, and gave moments to 13 of 22 that have no magnetic order. Its competing phases and elements may have used any of our builds. Put on one zero, their energies agreed within 0.13 meV per atom in nine of ten, but about one magnetic run in fifty ended in another state."}, "notes": ["The moments are spins alone, and a site's is that within a sphere whose radius is about 0.4 of its atom's shortest bond.", "r²SCAN puts the magnetic metals Cr, Fe and Co too low in energy beside many of their compounds, so one that has been made can seem unstable, most of all where that element is among its competing phases.", "Plain r²SCAN's moments in the antiferromagnetic metals that we tested were about right where the measured ones are large, but 1 to 2 μB too high where those are about 2 μB or less. Plain r²SCAN also gives moments, small or large, to many metals that have no magnetic order."], "caution": "Some of these results are doubtful; see the notes after them.", "structure": {"cell": {"a": 5.933, "c": 9.068}, "sites": [["Y", "4f", "1/3", "2/3", 0.0584], ["Fe", "2a", 0, 0, 0], ["In", "6h", 0.8335, 0.667, 0.25]], "relaxed_in": "r²SCAN", "starting_structure": "a guess, made by putting other elements into a known structure and scaling its cell"}, "values": {"magnetic_order": "antiferromagnetic", "kind_of_order_is_decided_in_this_method": true, "net_moment_μB_per_formula_unit": 0.0, "site_moments_μB": {"Y": [0.05, -0.05], "Fe": [3.05, -3.05]}, "list_of_orders": [{"order": "the ground state's order (spins opposed in all of the Fe–Fe pairs at 4.53 Å and 2/3 at 5.93 Å)", "energy_meV_per_magnetic_atom": -66}, {"order": "spins opposed in all of the Fe–Fe pairs at 4.53 Å and none at 5.93 Å", "energy_meV_per_magnetic_atom": -24}, {"order": "spins opposed in half of the Fe–Fe pairs at 4.53 Å and 2/3 at 5.93 Å", "energy_meV_per_magnetic_atom": -24}, {"order": "spins opposed in half of the Fe–Fe pairs at 4.53 Å and none at 5.93 Å", "energy_meV_per_magnetic_atom": -15.6}, {"order": "parallel spins", "energy_meV_per_magnetic_atom": 0}]}, "ground_state": {"method": "r²SCAN", "program": "dft", "energy_above_hull_meV_per_atom": 163}, "notes_on_the_results": {"notes": ["By their coarse meshes of k-points, the list's energies can be several meV off.", "Spins are opposed in all of the Fe–Fe pairs at 4.53 Å and in 2/3 at 5.93 Å. The spins form alternating (102) layers, 3.4 Å apart.", "This is the lowest state found from seven collinear starts. The list's distances and energies, per Fe, are from rougher runs with fewer k-points, on the structure relaxed from parallel spins. With the full k-points, and relaxed only where that promised a gain, this state lies 58 meV per Fe below parallel spins. Relaxing this order promised next to no gain, so its structure is the one to which the parallel start relaxed. The list leaves out further states, from +12.6 up.", "By our own fit to the orders' energies, the couplings compete. So a non-collinear order, which this search leaves out, is likely to be lower."]}}